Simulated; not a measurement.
{"film": "Rh", "face": "Rh(211)", "precursor": "RhCp(CO)2", "co_reactants": ["N2H4"], "abbreviations": {"CpH": "cyclopentadiene, C5H6", "Cp": "cyclopentadienyl, C5H5"}, "about": "A calculated cycle of thermal atomic layer deposition (ALD), in growth on one face of the film itself, so it says nothing of nucleation on another material. Its values are calculated, and use a measurement only where they say so. The precursor and the process may never have been tried, and volatility wasn't calculated. * marks an adsorbed species, (g) a gas and (s) a solid. Formulas show which atoms are joined, and no multiple bonds.", "caveat": "In rev-vdW-DF2's tests of this slab with Cl, CO and an adatom, a finer k-mesh than the energies' moved an energy of adsorption by up to 0.02 eV (1.3%), a wider cell (where the site was the same) by 0.006 eV (0.4%), and more held layers by 0.03 eV (1.7%), where the percentages are of those energies' mean size. The clean slab has no moment in rev-vdW-DF2, but r²SCAN+rVV10 has a magnetic state that is 2 meV an atom lower, which isn't used.", "series": ["Thermal ALD on Rh(211) with N2H4, in which the metal's precursor changes", "Thermal ALD on Rh(211) from RhCp(CO)2, in which the co-reactant changes", "Thermal ALD from RhCp(CO)2 and N2H4, in which the film or its face changes"], "conditions": "RhCp(CO)2 at 10 Pa for 2 s, then N2H4 at 100 Pa for 10 s, each followed by 5 s in vacuum.", "method": {"slab": "The slab was cut from the crystal at rev-vdW-DF2's lattice (a = 3.811 Å), and is 8.4 Å thick, with its lowest 50% of atoms held. It has (111) terraces three atoms wide, between (100) steps.", "dft": "Plane-wave PAW DFT in our DFT code. Each adsorbed fragment and each step was calculated alone on a slab about 11 to 14 Å wide. Learned potentials proposed poses and paths, and rev-vdW-DF2 gave the structures and the adsorbates' harmonic vibrations. r²SCAN+rVV10, optB88-vdW and RPBE are single points on those. optB88-vdW is close kin to rev-vdW-DF2, so their agreement shows little. RPBE has no dispersion, and can leave a molecule unbound on those structures, which acts as a false barrier to its landing, so its kinetics means little for bulky precursors.", "network": "The steps were listed by rule: the loss of each ligand, the scissions of small fragments, chosen transfers of H and of ligands, and the ways to volatile products. A step outside that list may be faster. A metal complex or silane that any of our cycles doses is taken only in the pose in which it lands, even where a step makes it on the face. Some have a form that is lower by 0.2 to about 2 eV, so such a step can be far too slow. A larger ligand breaks down only by the one or two routes that a rough search with the learned potential PET-MAD found easiest, and takes H in one order. That choice matters: for one Ru precursor, adding other cycles' carbon fragments cut the growth 7 to 600 times, and the precursor's own deposition thousands of times.", "rates": "Harmonic transition-state theory, on the adsorbates' own modes less a saddle's lowest, with those under 50 cm⁻¹ raised to that, and ideal gases with their full entropy. There's no tunnelling, and equivalent paths count once. Diffusion and a molecule's landing in its adsorbed state are assumed to have no barrier. An atom joins or leaves a solid, with no barrier, as a bare adatom. On a flat face a lone one usually lies well above the solid, so the last ligand may leave more easily at a real step or island. A metal atom can also do so with one of the face's O, as at a kink, and in a further run with one halogen. Either can give etching, which may or may not be real. Where DFT's layers of a compound film's own elements, or of Al or Zn, gather into islands, atoms also pass straight between those and the solids, which can speed etching as well as growth, though a step's values are a lone adatom's. Other atoms first have to leave theirs.", "simulation": "Our own mean-field rate equations, with 15 sites a nm² and nothing fitted to measurements, ran from the clean face for up to 100 cycles. Residues can go on building up for thousands, so even a growth that isn't marked as still changing may later fall, or stop. By-products never return, one with a metal, Si or B but no C or H leaves no faster than its vapour pressure in that functional allows (where it isn't also a reactant, and the calculated solids and 100 Pa of O2 can make it up; RPBE's is often many powers of ten above the others', and can give false etching), and the face keeps its structure. In a cycle, residues stay on top and block the face, and a solid that their chemical potentials favour is only noted. The precursor was also run by itself, on the steps that all its cycles on this face share, and once more with its metal's carbides, nitrides, oxides and phosphides free to grow and one atomic layer of the film within reach. Any carbon of its own can also become graphite, with no barrier, in a third such run, and in no other. In those three its own O, and its N except on a nitride, are crowded as its other fragments are. No other solid has a surface of its own, so the model can miss the growth of an oxide that ends a real window. The cycles ended sooner only where they repeated exactly, or were very slow to integrate. Any others are marked as still changing if their deposit varied by over 5% plus 0.005 atoms a nm² in the last 30, unless they swing. A swing's mean can depend on the time steps. Bare foreign adatoms that are under 1e-20 a site name no solid, unless the face also holds islands of them, or bare carbon chains.", "crowding": "A fragment's binding weakens as in DFT's layers of it, or of one with the same two or more atoms other than H, and steeply beyond the densest, which a small cell can make too sharp for a large ligand. Any other, and NH3, is raised by the layer's spreading pressure times its van der Waals footprint, and if it's volatile by at most its binding. Any attraction in DFT's layers is left out, unless single atoms gather into islands. A gas with a calculated vapour pressure counts as volatile above 1e-4 Pa, a sharp switch that can itself start or stop the growth. Only this cycle's own layers lend their curves, so another cycle on this face may crowd the same fragment differently. A molecule that may lie on top of the layer takes almost no room, so one that evaporates slowly can pile up past a layer. A metal complex's saddle is raised as its reactants are, and any other by the mean of its two sides. There are no hydrogen bonds between unlike species, so NH3 and H2O are hindered too much. In 5678 of our rev-vdW-DF2 calculations of a fragment or a saddle in a layer of another, made after this rule was chosen, the mean rise was 0.52 eV, and 0.80 eV by this rule, whose mean error was 0.50 eV (77% of the rises' mean size). 40% of those layers were of O, CO, Cl or F, and 75% on pure metals. A full layer can jam, since a step's products need their whole size in it, which can give a false lack of growth. Growth can be very sensitive to those sizes: making one residue 7% smaller cut one cycle's a hundredfold, and giving fragments that differ only in H their own sizes, in place of one, moved some onsets by over 200 K, in several functionals alike. The model also assumes that H crowds only H, that bare metal atoms crowd only each other, that a co-reactant's own O, N, halogen, Si, B, Al or Zn species crowd only each other (but for O beside a halide or oxide precursor), and that all the rest crowd each other. In DFT's layers those groups do crowd each other. The assumption stands in for a real layer's defects and for reactions on top of it, so the groups' amounts can add up to more than a real face holds. One further run has a single group. Where a layer was calculated in two cells, and its lone fragment binds more strongly in the wider one than in the narrower, that gain is left out, as is any smaller repulsion."}, "checks_against_measurements": ["This model missed our pass mark against published processes (70% of each outcome right, and temperatures within 50 K, better than guessing their median and 75% in order). So did an earlier version, whose cases guided its changes. It ran at its own doses, on flat faces, and is fitted to no case, but wasn't built blind to any. Growth counted, self-limited or not, at any temperature that the paper tried, unless one foreign solid stayed favoured. The figures are rev-vdW-DF2's. Its new cases are too few for a pass. Of 6 processes that grew the metal, it grew it in 3, but all of those are just old cases with one more dose. In 6 that grew an oxide or a nitride, it grew no metal, but nothing else either. For 7 precursors, its temperatures of decomposition were a mean 219 K from the published ones (42% of the absolute temperature; +162 K with its sign), or 120 K (23%; +40 K) if their carbon can become graphite, against 85 K for guessing their median. Many of the published ones are only upper bounds, and one is disputed. On the old cases, which are no test of the changes, it grew the metal in 19 of the 24 that did (RPBE in 4, and rev-vdW-DF2 in 2 if every adsorbate crowds every other), and wrongly in 3 of the 11 that didn't. It was off by 78 K (16%; +58 K) in 18 lowest reported temperatures of growth, against 47 K for guessing, and by 267 K (50%; +255 K) in 8 of decomposition, or 126 K (24%; +37 K) with graphite, against 86 K. Temperatures outside 50 to 650 °C count as those ends, and without graphite 9 of the 15 precursors didn't decompose below 650 °C. Most of the processes that grew the metal burn the ligands of Ru, Rh or Ir, and none confirms the model's growth from a chloride, or of a silicide or an aluminide.", "Against the tabulated enthalpies of 26 whole reactions of 12 precursors (halides, carbonyls and RuO₄), for each molecule of precursor, the mean absolute error was 1.57 eV (47% of the mean size) in rev-vdW-DF2, 1.59 (47%) in r²SCAN+rVV10, 1.94 (57%) in optB88-vdW and 1.76 (52%) in RPBE. Every one was too far uphill in every method, so the methods' spread doesn't show this error. VASP repeated three of them in all but RPBE, and was a further 0.05 to 0.36 eV uphill (2% to 13% of the error). In rev-vdW-DF2, 93 differences between them of over 0.3 eV (5.1 on average) were 15% off, and 95% had the right sign. So rev-vdW-DF2 missed our pass mark (0.5 eV and 15%). For 3 that burn two precursors' ligands, the mean absolute error was 5.53 eV (8.9% of the mean size) in rev-vdW-DF2, 4.46 (7.1%) in r²SCAN+rVV10, 5.67 (9.1%) in optB88-vdW and 4.88 (7.8%) in RPBE. So rev-vdW-DF2 missed our pass mark (the same).", "Against 15 barriers of small molecules on Ru, Rh, Ir and NiAl, derived from measurements (three are those of functionals that match molecular beams, one of them RPBE), the mean absolute error was 0.41 eV (46% of the mean size) in rev-vdW-DF2, 0.50 (55%) in r²SCAN+rVV10, 0.35 (39%) in optB88-vdW and 0.16 (18%) in RPBE. On average rev-vdW-DF2 put the 7 from the gas 0.56 eV (77%) too low, the 5 splittings on the surface 0.29 eV (31%) too low and the 3 recombinations 0.28 eV (22%) too high. In rev-vdW-DF2, 29 differences between them of over 0.2 eV (0.87 on average) were 58% off, and 86% had the right sign. So rev-vdW-DF2 missed our pass mark (0.2 eV and 25%, with differences under 50% off and 85% right in sign). RPBE met it. Trends between faces are barely tested. No measured case had a halogen, a precursor or a large ligand, or was on Mo or a silicide.", "Against 9 binding energies of H, O and small molecules on Ru, Rh and Ir, derived from measurements, the mean absolute error was 0.33 eV (29% of the mean size) in rev-vdW-DF2, 0.49 (43%) in r²SCAN+rVV10, 0.33 (29%) in optB88-vdW and 0.29 (25%) in RPBE. In rev-vdW-DF2, all of them were too strong. RPBE's error is mostly that of NH₃ and two alkanes, which it binds too weakly or not at all. In rev-vdW-DF2, 7 differences between them of over 0.2 eV (0.61 on average) were 25% off, and 100% had the right sign. So rev-vdW-DF2 missed our pass mark (0.2 eV and 25%, with differences under 50% off and 85% right in sign). Trends between faces are barely tested. No measured case had a halogen, a precursor or a large ligand, or was on Mo or a compound."], "this_network": {"fragments": 68, "steps": {"with a saddle": 102, "with no saddle on their lowest proposed path": 2, "with an estimated top": 1}, "layers": 18}, "how_steps_are_given": "Each functional's list is the reaction energy and the barrier (electronic, in eV), and log10 of the rate constant per second at 200, 300 and 400 °C. All are for the bare face, and count from reactants that lie apart, so crowding changes them. A rate is the constant times each reactant's coverage, and a landing's is for one site at its dose's pressure. The bonds and the prefactor are rev-vdW-DF2's, and the prefactor goes with the electronic barrier at 300 °C. The lists of fastest steps rank only scissions, chosen transfers and desorption, and not additions or most other reverse steps, which may be faster.", "cycle": {"simulation": "rev-vdW-DF2's at 375 °C", "outcome": "self-limited growth", "its last cycle's balance for each Rh atom, to two figures, without traces but with side reactions, which an endless supply of gas can make huge": "RhCp(CO)2(g) + 6e+06 N2H4(g) → Rh(s) + 0.072 C2H4(g) + 0.16 C2H2(g) + 0.16 NHNH(g) + 4.1 HCN(g) + 2 CO(g) + 1.2e+07 H2(g) + 6e+06 N2(g) + 0.43 CH4(g) + 170000 NH3(g)", "route": "One closed route along that cycle's net flows, for one unit of Rh. Others run beside it, so its net reaction needn't be the balance.", "net": {"reaction": "RhCp(CO)2(g) + 5/2 N2H4(g) → Rh(s) + 5 HCN(g) + 2 CO(g) + 5 H2(g)", "electronic energy, and free energy at 200, 300 and 400 °C with each gas at 1 bar, in eV": {"rev-vdW-DF2": [6.66, -0.56, -1.75, -2.95], "r²SCAN+rVV10": [7.5, 0.28, -0.91, -2.11], "optB88-vdW": [6.07, -1.15, -2.34, -3.55], "RPBE": [5.82, -1.4, -2.59, -3.79]}, "agreement": "The functionals agree on the sign at 300 °C, where they differ by up to 1.68 eV, or 89% of its mean size.", "by_other_methods": {"about": "Enthalpy at 298 K, partly from measurement. The gases and the solid's free atoms are in each method, in Gaussians, with rev-vdW-DF2's vibrations. The atoms condense by their elements' measured enthalpies of sublimation (CRC Handbook, 2000), and a compound forms from its elements in rev-vdW-DF2. It has no spin–orbit coupling, whose lowering of a heavy atom would put deposition further downhill. No rate or simulation uses it. Against the tabulated enthalpies of 12 reductions of gaseous halides and oxides by H₂, the mean absolute error was 0.46 eV (20% of the mean size) in ωB97M-V, 0.55 (23%) in ωB97M(2) and 0.35 (15%) in CCSD(T). So ωB97M-V missed our pass mark (0.5 eV and 15%). On the 26 reactions by which the slabs' methods were checked, the mean absolute error was 0.72 eV (21% of the mean size) in ωB97M-V, 0.85 (25%) in ωB97M(2) and 0.32 (9.4%) in CCSD(T). On the 3 that burn ligands, the mean absolute error was 1.68 eV (2.7% of the mean size) in ωB97M-V, 1.68 (2.7%) in ωB97M(2) and 0.32 (2.1%) in CCSD(T) (on the 1 that gave a value). No scored case had Rh or Ir.", "enthalpy_at_25_°C_eV": {"CCSD(T)": 3.6, "ωB97M-V": 3.93, "ωB97M(2)": 4.16}}}, "doses": [{"dose": "RhCp(CO)2", "sum": "RhCp(CO)2(g) → Rh(s) + CHCHC* + 2 CO(g) + 3/2 H2(g) + C2*", "steps": [{"step": "RhCp(CO)2(g) → RhCp(CO)2*", "rev-vdW-DF2": [-4.8, 0.0, 3.7, 3.7, 3.7], "r²SCAN+rVV10": [-5.38, 0.0, 3.7, 3.7, 3.7], "optB88-vdW": [-4.64, 0.0, 3.7, 3.7, 3.7], "RPBE": [-2.58, 0.0, 3.7, 3.7, 3.7]}, {"step": "RhCp(CO)2* → RhCp(CO)* + CO*", "rev-vdW-DF2": [-0.29, 0.18, 11.1, 11.4, 11.7], "r²SCAN+rVV10": [-0.33, 0.18, 11.1, 11.4, 11.7], "optB88-vdW": [-0.32, 0.16, 11.3, 11.6, 11.8], "RPBE": [-0.39, 0.13, 11.6, 11.9, 12.1], "bonds_at_the_saddle": "Rh–C 2.52 Å", "log10_prefactor": 13.0}, {"step": "RhCp(CO)* → Rh(Cp)* + CO*", "rev-vdW-DF2": [-0.15, 0.36, 9.3, 9.9, 10.4], "r²SCAN+rVV10": [-0.14, 0.35, 9.4, 10.1, 10.5], "optB88-vdW": [-0.15, 0.37, 9.3, 9.9, 10.4], "RPBE": [-0.25, 0.34, 9.6, 10.2, 10.6], "bonds_at_the_saddle": "Rh–C 2.70 Å", "log10_prefactor": 13.1}, {"step": "Rh(Cp)* → Rh* + (Cp)*", "rev-vdW-DF2": [0.12, 0.44, 8.0, 8.8, 9.4], "r²SCAN+rVV10": [0.14, 0.46, 7.9, 8.7, 9.3], "optB88-vdW": [0.11, 0.43, 8.1, 8.9, 9.5], "RPBE": [0.16, 0.58, 6.6, 7.6, 8.4], "bonds_at_the_saddle": "Rh–C 2.90 Å", "log10_prefactor": 12.7}, {"step": "(Cp)* → cyclo[CCHCHCHCH]* + H*", "rev-vdW-DF2": [0.12, 0.76, 6.8, 8.0, 8.8], "r²SCAN+rVV10": [-0.07, 0.64, 8.1, 9.1, 9.7], "optB88-vdW": [0.25, 0.91, 5.2, 6.7, 7.7], "RPBE": [0.53, 1.18, 2.4, 4.4, 5.7], "bonds_at_the_saddle": "C–H 1.58 Å", "log10_prefactor": 14.7}, {"step": "cyclo[CCHCHCHCH]* → cyclo[CCCHCHCH]* + H*", "rev-vdW-DF2": [0.24, 0.83, 5.5, 6.8, 7.7], "r²SCAN+rVV10": [0.27, 0.91, 4.6, 6.1, 7.1], "optB88-vdW": [0.27, 0.9, 4.8, 6.2, 7.3], "RPBE": [0.31, 0.83, 5.5, 6.8, 7.8], "bonds_at_the_saddle": "C–H 1.57 Å", "log10_prefactor": 14.1}, {"step": "cyclo[CCCHCHCH]* → CCHCHCHC*", "rev-vdW-DF2": [-1.0, 0.44, 9.0, 9.8, 10.3], "r²SCAN+rVV10": [-1.07, 0.44, 9.1, 9.8, 10.4], "optB88-vdW": [-1.0, 0.48, 8.6, 9.4, 10.0], "RPBE": [-1.07, 0.36, 9.9, 10.5, 10.9], "bonds_at_the_saddle": "C–C 1.85 Å", "log10_prefactor": 13.7}, {"step": "CCHCHCHC* → CHCHC* + CHC*", "rev-vdW-DF2": [-0.08, 1.17, 1.4, 3.5, 5.0], "r²SCAN+rVV10": [-0.24, 1.15, 1.6, 3.7, 5.1], "optB88-vdW": [-0.01, 1.24, 0.7, 2.9, 4.4], "RPBE": [-0.09, 1.22, 0.9, 3.0, 4.6], "bonds_at_the_saddle": "C–C 2.01 Å", "log10_prefactor": 13.8}, {"step": "CHC* → C2* + H*", "rev-vdW-DF2": [0.39, 1.05, 3.4, 5.1, 6.4], "r²SCAN+rVV10": [0.32, 1.05, 3.4, 5.2, 6.4], "optB88-vdW": [0.44, 1.11, 2.7, 4.6, 5.9], "RPBE": [0.48, 1.13, 2.5, 4.5, 5.8], "bonds_at_the_saddle": "C–H 1.56 Å", "log10_prefactor": 14.4}, {"step": "CO* → CO(g)", "times": "2", "rev-vdW-DF2": [2.17, 2.17, -6.7, -2.8, -0.1], "r²SCAN+rVV10": [2.37, 2.37, -8.8, -4.5, -1.6], "optB88-vdW": [2.11, 2.11, -6.1, -2.3, 0.3], "RPBE": [1.76, 1.76, -2.3, 0.9, 3.0], "log10_prefactor": 16.3}, {"step": "2 H* → H2*, with no saddle by assumption", "times": "3/2", "note": "Many starts of H2* fell apart as they relaxed on the learned potential PET-MAD, so the simulation lets it split and rejoin with no saddle, beside any path that has one. DFT didn't test that.", "reaction_energy_eV": {"rev-vdW-DF2": 0.54, "r²SCAN+rVV10": 0.6, "optB88-vdW": 0.52, "RPBE": 0.48}}, {"step": "H2* → H2(g)", "times": "3/2", "rev-vdW-DF2": [0.59, 0.59, 8.3, 9.3, 10.0], "r²SCAN+rVV10": [0.75, 0.75, 6.5, 7.8, 8.7], "optB88-vdW": [0.52, 0.52, 9.0, 9.8, 10.4], "RPBE": [0.38, 0.38, 10.5, 11.1, 11.5], "log10_prefactor": 14.4}, {"step": "Rh* → Rh(s)", "reaction_energy_eV": {"rev-vdW-DF2": -0.4, "r²SCAN+rVV10": -0.39, "optB88-vdW": -0.38, "RPBE": -0.34}}]}, {"dose": "N2H4", "sum": "5/2 N2H4(g) + CHCHC* + C2* → 5 HCN(g) + 7/2 H2(g)", "steps": [{"step": "N2H4(g) → N2H4*", "times": "5/2", "rev-vdW-DF2": [-1.78, 0.0, 5.2, 5.1, 5.1], "r²SCAN+rVV10": [-1.97, 0.0, 5.2, 5.1, 5.1], "optB88-vdW": [-1.76, 0.0, 5.2, 5.1, 5.1], "RPBE": [-0.93, 0.0, 5.2, 5.1, 5.1]}, {"step": "CHCHC* → CHC* + CH*", "rev-vdW-DF2": [-0.37, 1.21, 0.7, 2.9, 4.4], "r²SCAN+rVV10": [-0.51, 1.26, 0.2, 2.5, 4.1], "optB88-vdW": [-0.24, 1.28, -0.1, 2.3, 3.9], "RPBE": [-0.22, 1.25, 0.3, 2.5, 4.1], "bonds_at_the_saddle": "C–C 1.70 Å", "log10_prefactor": 13.5}, {"step": "N2H4* → NH2NH* + H*", "times": "5/2", "rev-vdW-DF2": [-0.37, 0.73, 7.5, 8.5, 9.2], "r²SCAN+rVV10": [-0.46, 0.77, 7.1, 8.1, 8.9], "optB88-vdW": [-0.33, 0.77, 7.0, 8.1, 8.8], "RPBE": [-0.22, 0.85, 6.2, 7.4, 8.3], "bonds_at_the_saddle": "N–H 1.61 Å", "log10_prefactor": 14.9}, {"step": "NH2NH* → NHNH* + H*", "times": "5/2", "rev-vdW-DF2": [-0.28, 0.96, 5.4, 6.8, 7.8], "r²SCAN+rVV10": [-0.41, 0.97, 5.2, 6.7, 7.7], "optB88-vdW": [-0.2, 1.04, 4.5, 6.1, 7.2], "RPBE": [0.01, 1.18, 3.0, 4.8, 6.1], "bonds_at_the_saddle": "N–H 1.51 Å", "log10_prefactor": 15.2}, {"step": "NHNH* → 2 NH*", "times": "5/2", "rev-vdW-DF2": [-1.07, 0.79, 5.8, 7.1, 8.1], "r²SCAN+rVV10": [-1.07, 0.83, 5.3, 6.8, 7.8], "optB88-vdW": [-1.1, 0.77, 6.0, 7.3, 8.2], "RPBE": [-1.23, 0.77, 5.9, 7.3, 8.2], "bonds_at_the_saddle": "N–N 1.83 Å", "log10_prefactor": 14.0}, {"step": "NH* → H* + N*", "times": "5", "rev-vdW-DF2": [-0.13, 1.06, 3.4, 5.1, 6.4], "r²SCAN+rVV10": [-0.22, 1.08, 3.2, 5.0, 6.2], "optB88-vdW": [-0.1, 1.11, 2.9, 4.7, 6.0], "RPBE": [-0.1, 1.09, 3.1, 4.9, 6.2], "bonds_at_the_saddle": "N–H 1.46 Å", "log10_prefactor": 14.5}, {"step": "CHC* → CH* + C*", "times": "2", "rev-vdW-DF2": [-0.02, 1.45, -1.7, 0.9, 2.8], "r²SCAN+rVV10": [-0.16, 1.52, -2.4, 0.3, 2.3], "optB88-vdW": [0.11, 1.52, -2.4, 0.3, 2.3], "RPBE": [0.09, 1.49, -2.1, 0.6, 2.5], "bonds_at_the_saddle": "C–C 1.91 Å", "log10_prefactor": 13.7}, {"step": "CH* → C* + H*", "times": "3", "rev-vdW-DF2": [-0.16, 0.72, 6.8, 7.9, 8.7], "r²SCAN+rVV10": [-0.24, 0.72, 6.8, 7.9, 8.7], "optB88-vdW": [-0.09, 0.81, 5.8, 7.1, 8.0], "RPBE": [-0.11, 0.77, 6.2, 7.5, 8.3], "bonds_at_the_saddle": "C–H 1.37 Å", "log10_prefactor": 14.2}, {"step": "C2* + H* → CHC*", "rev-vdW-DF2": [-0.39, 0.66, 6.0, 7.2, 8.1], "r²SCAN+rVV10": [-0.32, 0.73, 5.3, 6.6, 7.6], "optB88-vdW": [-0.44, 0.67, 5.9, 7.2, 8.0], "RPBE": [-0.48, 0.65, 6.1, 7.3, 8.2], "bonds_at_the_saddle": "C–H 1.56 Å", "log10_prefactor": 13.1}, {"step": "C* + N* → CN*", "times": "5", "rev-vdW-DF2": [0.06, 1.67, -4.6, -1.5, 0.7], "r²SCAN+rVV10": [0.15, 1.82, -6.3, -2.9, -0.5], "optB88-vdW": [-0.04, 1.57, -3.6, -0.7, 1.4], "RPBE": [0.02, 1.58, -3.7, -0.8, 1.3], "bonds_at_the_saddle": "C–N 2.11 Å", "log10_prefactor": 13.1}, {"step": "CN* + H* → HCN*", "times": "5", "rev-vdW-DF2": [0.35, 0.72, 5.3, 6.7, 7.6], "r²SCAN+rVV10": [0.43, 0.78, 4.8, 6.2, 7.3], "optB88-vdW": [0.33, 0.75, 5.1, 6.5, 7.5], "RPBE": [0.38, 0.72, 5.3, 6.7, 7.6], "bonds_at_the_saddle": "C–H 1.49 Å", "log10_prefactor": 13.1}, {"step": "HCN* → HCN(g)", "times": "5", "rev-vdW-DF2": [2.24, 2.24, -6.2, -2.2, 0.7], "r²SCAN+rVV10": [2.55, 2.55, -9.5, -4.9, -1.6], "optB88-vdW": [2.06, 2.06, -4.3, -0.6, 2.0], "RPBE": [1.31, 1.31, 3.6, 6.0, 7.6], "log10_prefactor": 17.5}, {"step": "2 H* → H2*", "times": "7/2", "rev-vdW-DF2": [0.54, 0.55, 7.6, 8.7, 9.6], "r²SCAN+rVV10": [0.6, 0.6, 6.9, 8.2, 9.1], "optB88-vdW": [0.52, 0.55, 7.7, 8.9, 9.6], "RPBE": [0.48, 0.5, 8.2, 9.3, 10.0], "bonds_at_the_saddle": "H–H 1.06 Å", "log10_prefactor": 13.5}, {"step": "H2* → H2(g)", "times": "7/2", "values": "as above"}]}]}, "competing_reactions": {"fastest_steps_of_each_reactant_and_ligand": {"RhCp(CO)2*": [{"step": "RhCp(CO)2* → RhCp(CO)* + CO*", "values": "as above"}, {"step": "RhCp(CO)2* → Rh(CO)2* + (Cp)*", "note": "Its lowest proposed path had no saddle. Any further barrier is the height of a pose on that path over the lowest one.", "rev-vdW-DF2": [-0.16, 0.31, 10.7, 11.4, 11.9], "r²SCAN+rVV10": [-0.19, 0.36, 10.1, 10.9, 11.5], "optB88-vdW": [-0.18, 0.23, 11.6, 12.1, 12.5], "RPBE": [-0.25, 0.14, 12.5, 12.8, 13.1], "log10_prefactor": 14.1}, {"step": "RhCp(CO)2* → Rh(cyclo[CCHCHCHCH])(CO)2* + H*", "rev-vdW-DF2": [0.12, 0.51, 8.5, 9.3, 9.9], "r²SCAN+rVV10": [0.08, 0.52, 8.4, 9.2, 9.8], "optB88-vdW": [0.16, 0.56, 8.0, 8.9, 9.5], "RPBE": [0.3, 0.59, 7.6, 8.6, 9.3], "bonds_at_the_saddle": "C–H 1.79 Å", "log10_prefactor": 13.8}, {"step": "RhCp(CO)2* → RhCp(CO)2(g)", "rev-vdW-DF2": [4.8, 4.8, -32.6, -23.7, -17.5], "r²SCAN+rVV10": [5.38, 5.38, -38.8, -28.8, -21.8], "optB88-vdW": [4.64, 4.64, -31.0, -22.3, -16.3], "RPBE": [2.58, 2.58, -9.0, -4.2, -0.8], "log10_prefactor": 18.5}], "N2H4*": [{"step": "N2H4* → 2 NH2*", "rev-vdW-DF2": [-2.1, 0.36, 10.5, 11.0, 11.4], "r²SCAN+rVV10": [-2.23, 0.46, 9.5, 10.2, 10.7], "optB88-vdW": [-2.12, 0.32, 10.9, 11.4, 11.7], "RPBE": [-2.12, 0.26, 11.5, 11.9, 12.1], "bonds_at_the_saddle": "N–N 1.89 Å", "log10_prefactor": 14.2}, {"step": "N2H4* → NH2NH* + H*", "values": "as above"}, {"step": "N2H4* → N2H4(g)", "rev-vdW-DF2": [1.78, 1.78, -1.3, 1.8, 4.0], "r²SCAN+rVV10": [1.97, 1.97, -3.3, 0.2, 2.6], "optB88-vdW": [1.76, 1.76, -1.0, 2.1, 4.2], "RPBE": [0.93, 0.93, 7.8, 9.3, 10.4], "log10_prefactor": 17.5}], "(Cp)*": [{"step": "(Cp)* → cyclo[CCHCHCHCH]* + H*", "values": "as above"}], "CO*": [{"step": "CO* → C* + O*", "rev-vdW-DF2": [0.45, 1.7, -5.8, -2.8, -0.6], "r²SCAN+rVV10": [0.34, 1.67, -5.5, -2.5, -0.4], "optB88-vdW": [0.59, 1.78, -6.7, -3.5, -1.2], "RPBE": [0.75, 2.07, -9.8, -6.0, -3.4], "bonds_at_the_saddle": "C–O 2.04 Å", "log10_prefactor": 12.2}, {"step": "CO* → CO(g)", "values": "as above"}]}, "the_precursor_alone": {"about": "One dose and purge of the precursor on the clean face at 400 °C, in rev-vdW-DF2's simulation.", "gases_given_off_less_taken_up_per_nm2": {"CO(g)": 7.3, "H2(g)": 4.8, "RhCp(CO)2(g)": -3.6, "C2H2(g)": 0.66}, "left_on_each_nm2": {"CHCHC*": 2.9, "C2*": 2.5, "C*": 0.71, "CCHCHCHC*": 0.48}, "one_of_its_routes": "RhCp(CO)2(g) → Rh(s) + CHCHC* + 2 CO(g) + 3/2 H2(g) + C2*", "steps": [{"step": "RhCp(CO)2(g) → RhCp(CO)2*", "values": "as above"}, {"step": "RhCp(CO)2* → RhCp(CO)* + CO*", "values": "as above"}, {"step": "RhCp(CO)* → Rh(Cp)* + CO*", "values": "as above"}, {"step": "Rh(Cp)* → Rh* + (Cp)*", "values": "as above"}, {"step": "(Cp)* → cyclo[CCHCHCHCH]* + H*", "values": "as above"}, {"step": "cyclo[CCHCHCHCH]* → cyclo[CCCHCHCH]* + H*", "values": "as above"}, {"step": "cyclo[CCCHCHCH]* → CCHCHCHC*", "values": "as above"}, {"step": "CCHCHCHC* → CHCHC* + CHC*", "values": "as above"}, {"step": "CHC* → C2* + H*", "values": "as above"}, {"step": "CO* → CO(g)", "times": "2", "values": "as above"}, {"step": "2 H* → H2*, with no saddle by assumption", "times": "3/2", "values": "as above"}, {"step": "H2* → H2(g)", "times": "3/2", "values": "as above"}, {"step": "Rh* → Rh(s)", "values": "as above"}]}, "by_thermodynamics": {"about": "Each reactant's most favourable overall reaction by itself or with the film, whatever its rate, among the calculated solids and this network's gases, by rev-vdW-DF2's free energy at 300 °C.", "RhCp(CO)2": {"reaction": "RhCp(CO)2(g) → Rh(s) + 19/4 C(s) + CO2(g) + 5/4 CH4(g)", "electronic energy, and free energy at 200, 300 and 400 °C with each gas at 1 bar, in eV": {"rev-vdW-DF2": [-3.49, -3.92, -4.01, -4.08], "r²SCAN+rVV10": [-3.61, -4.04, -4.12, -4.2], "optB88-vdW": [-3.52, -3.95, -4.04, -4.11], "RPBE": [-2.49, -2.91, -3.0, -3.07]}, "agreement": "The functionals agree on the sign at 300 °C, where they differ by up to 1.12 eV, or 30% of its mean size."}, "N2H4": {"reaction": "N2H4(g) → 2 H2(g) + N2(g)", "electronic energy, and free energy at 200, 300 and 400 °C with each gas at 1 bar, in eV": {"rev-vdW-DF2": [-0.21, -1.88, -2.13, -2.38], "r²SCAN+rVV10": [-0.06, -1.73, -1.98, -2.23], "optB88-vdW": [-0.34, -2.0, -2.25, -2.51], "RPBE": [-0.4, -2.07, -2.32, -2.57]}, "agreement": "The functionals agree on the sign at 300 °C, where they differ by up to 0.34 eV, or 16% of its mean size."}}, "decomposition_in_the_gas": {"method": "Single points in Gaussian bases in our DFT code, on PBE0-D3(BJ) structures, for the single steps that a search with the learned potential OrbMol-v2 found likeliest. Saddles have transition-state theory's rates, and bonds that break without one a ceiling, from rejoining at every collision. The rates are for 10 Pa of the vapour in 100 Pa of N2, and are forward ones alone, so less is lost where the products rejoin. Surfaces, chains and routes of several steps aren't counted, and can be far faster. Against 5 measured rates of silanes' and aluminium alkyls' eliminations at high pressure, the rates were off by a mean factor of 18.1 in ωB97M-V, 19.8 in PBE0-D3(BJ) and 86.0 in r²SCAN-D4. As free-energy barriers, in ωB97M-V, 8 differences between them of over 0.2 eV (0.68 on average) were 29% off, and 100% had the right sign. So ωB97M-V missed our pass mark (tenfold, with differences under 50% off and 85% right in sign). No transition metal's rate was checked, nor the slowing at low pressure. These rates aren't in the simulation.", "RhCp(CO)2": {"fastest_at_400_°C": "RhCp(CO)2 → RhCp(CO) + CO", "log10 of a ceiling on the calculated channels' forward rate per second at 200, 300 and 400 °C": {"ωB97M-V": [-5.1, -1.1, 1.8], "PBE0-D3(BJ)": [-8.3, -3.7, -0.5], "r²SCAN-D4": [-9.8, -5.0, -1.6], "ωB97M(2)": [-7.9, -3.4, -0.2], "CCSD(T)": [-7.0, -2.6, 0.5]}}, "N2H4": {"fastest_at_400_°C": "N2H4 → 2 NH2", "doubts": ["The total lacks N2H4 → NHNH + H2, which has no rate but may be faster."], "log10 of a ceiling on the calculated channels' forward rate per second at 200, 300 and 400 °C": {"ωB97M-V": [-16.7, -11.6, -8.0], "PBE0-D3(BJ)": [-16.1, -11.1, -7.6], "r²SCAN-D4": [-13.5, -9.0, -5.9], "ωB97M(2)": [-16.8, -11.7, -8.1], "CCSD(T)": [-15.6, -10.7, -7.3]}}}}, "simulated_growth": {"about": "Simulated every 25 °C. Growth is the metal's atoms a nm² in the last cycle, and counts from 0.15. It's unlimited, as in chemical vapour deposition, if it's over 30 or if a dose of the precursor by itself still deposits over a quarter as much after 200 to 1,900 s of it, on the shared steps, which lack any traps or routes that this cycle's add. That deposit may then still be changing, by tenfold or more. What one reactant deposits otherwise is named at about that share, and etching is a net loss of the metal. Such rates assume an endless supply of gas. Self-limited growth needn't be saturated, since the cycle may clear the residues that stop a reactant by itself. A window is where growth is self-limited, the metal's share of the deposit is within 9 at.% of the film's, the precursor doesn't go on depositing with its residues, and no foreign solid is named. One is named only if it's favoured at the end of every dose (in unlimited growth, of the precursor's), among the elements and the incomplete set of compounds, nearly all binary, that were calculated. The face also has to hold over one atom a nm² of each of its foreign elements, even if only in whole ligands, so a solid may be favoured within a window too. Of several, the one that gains most for each of its atoms is named, though another may be more stable. Wherever growth passed those tests as self-limited, up to five cycles were also run with the precursor's dose 100 times as long, and likewise with that of any co-reactant with Al or Zn. The precursor's part of a deposit is its metal, and that co-reactant's is all the rest. Unless that part was then under 4.5 atoms a nm², or under 7.5 times the usual growth, whole runs followed with the dose 10 and 100 times as long, and one that swings gives its mean. A rise from one length to the next is steep if each usual dose's length adds over 0.15 atoms a nm², and over a quarter of the usual growth. Growth doesn't count as self-limited where that part passes 45 atoms a nm² (80 for the precursor on a metal, with a co-reactant of Si or B, or with one of Al or Zn where the precursor alone deposits under 0.15) with or after a steep rise, even if it then levels off. Where the hundredfold dose gave under 45, but over 13.5 and over 22.5 times the usual growth, a dose 1,000 times as long was run too, which counts only if its own rise is steep. All those runs start from the clean face, which a longer dose can poison sooner, so a rise can be missed. The amounts are given up to 400 °C, and not for the further runs. All four functionals put every checked deposition from a halide, a carbonyl or RuO4 too far uphill, by about half of its enthalpy's mean size, so a lack of growth, or etching, may be false even where they agree.", "doubt": "In the model all sites are alike, and each fragment and top has the best place that was found, so on this face every site can act as the step's edge, and the terraces have no paths of their own. As the precursor lands, a ligand already lets go of much of its hold on the metal, so its binding includes that, and its first barriers aren't those of the whole molecule. Whether a search finds such a form is partly chance, and can make similar precursors' binding differ by over 2 eV. The precursor's carbon has no sink in the model's main runs, so any that stays shuts the face, and limits the growth by assumption. A lack of deposition by the precursor alone, or a window's upper end, is therefore no sign that it's stable. In the other limit, if its carbon can also become graphite with no barrier, which may be too easy, the precursor alone first goes on depositing at 350 °C in rev-vdW-DF2. Only bare C atoms and chains become graphite, so any other fragments can jam the face, and delay that by over 100 K. Whether rev-vdW-DF2 has a window rests on which adsorbates are assumed to crowd each other.", "rev-vdW-DF2": {"outcomes": {"50 to 275 °C": "no growth of Rh, with solid C favoured", "300 to 325 °C": "self-limited growth, with solid C favoured", "350 to 650 °C": "self-limited growth"}, "°C": [100, 150, 200, 250, 300, 350, 400], "Rh in a cycle": [0, 0, 0.0072, 0, 1.2, 3.2, 3.0], "Rh from the precursor alone, with no sink for its carbon": [0, 0, 0, 0, 0, 0, 0.025], "Rh from the precursor alone, if its residues can form solids, and its carbon graphite, with no barrier": [0, 0, 0.008, 0, 0, 5.7, 5.9], "earlier_cycles_that_did_grow_where_the_last_doesn't,_if_ten_or_more": {"75 °C": 10}, "C left in broken ligands by its first dose": [19, 19, 19, 19, 18, 18, 17], "at_275_°C_where_the_cycles_give_no_growth": {"left_on_each_nm2": {"CHCHC*": 5.7, "N*": 1.4}, "most_limiting_step": "CHCHC* → CHC* + CH*, in the dose and purge of N2H4. Its barrier on the bare face is 1.21 eV. Made ten times faster both ways, it raises the growth a few cycles later from 0.0007 to 0.025, the most of 36 tried that pile up no residue. Over the last 20 of 200 more cycles the mean growth is 0.32 with that haste, and 0.0007 without."}}, "r²SCAN+rVV10": {"outcomes": {"50 °C": "no growth of Rh", "75 to 275 °C": "no growth of Rh, with solid C favoured", "300 to 325 °C": "self-limited growth, with solid C favoured", "350 to 650 °C": "self-limited growth"}, "°C": [100, 150, 200, 250, 300, 350, 400], "Rh in a cycle": [0, 0, 0.0063, 0, 0.6, 3.1, 2.9], "Rh from the precursor alone, with no sink for its carbon": [0, 0, 0, 0, 0, 0, 0], "Rh from the precursor alone, if its residues can form solids, and its carbon graphite, with no barrier": [0, 0, 0.011, 0, 0, 0, 5.7], "still_changing_in_the_last_cycle": "75 °C", "earlier_cycles_that_did_grow_where_the_last_doesn't,_if_ten_or_more": {"75 °C": 10}, "C left in broken ligands by its first dose": [15, 19, 19, 19, 18, 18, 17], "at_275_°C_where_the_cycles_give_no_growth": {"left_on_each_nm2": {"CHCHC*": 5.7, "N*": 2.0}, "most_limiting_step": "CHCHC* → CHC* + CH*, in the dose and purge of N2H4. Its barrier on the bare face is 1.26 eV. Made ten times faster both ways, it raises the growth a few cycles later from 2.9e-05 to 6.1e-05, the most of 37 tried that pile up no residue. Over the last 20 of 200 more cycles the mean growth is 0.00031 with that haste, and 2.9e-05 without."}}, "optB88-vdW": {"outcomes": {"50 to 250 °C": "no growth of Rh, with solid C favoured", "275 to 300 °C": "self-limited growth, with solid C favoured", "325 to 650 °C": "self-limited growth"}, "°C": [100, 150, 200, 250, 300, 350, 400], "Rh in a cycle": [0, 0, 0.0087, 0, 2.8, 3.6, 3.5], "Rh from the precursor alone, with no sink for its carbon": [0, 0, 0, 0, 0, 0.0073, 0.031], "Rh from the precursor alone, if its residues can form solids, and its carbon graphite, with no barrier": [0, 0, 0.0061, 0, 0, 5.7, 5.8], "still_changing_in_the_last_cycle": "50 °C", "earlier_cycles_that_did_grow_where_the_last_doesn't,_if_ten_or_more": {"50 °C": 56, "75 °C": 16}, "C left in broken ligands by its first dose": [19, 19, 19, 19, 18, 17, 17], "at_250_°C_where_the_cycles_give_no_growth": {"left_on_each_nm2": {"CHCHC*": 5.7, "N*": 1.7}, "most_limiting_step": "CHCHC* → CHC* + CH*, in the dose and purge of N2H4. Its barrier on the bare face is 1.28 eV. Made ten times faster both ways, it raises the growth a few cycles later from 4e-05 to 0.0001, the most of 35 tried that pile up no residue. Over the last 20 of 200 more cycles the mean growth is 0.00042 with that haste, and 3.9e-05 without."}}, "RPBE": {"outcomes": {"50 °C": "no growth of Rh", "75 to 250 °C": "no growth of Rh, with solid C favoured", "275 °C": "self-limited growth, with solid C favoured", "300 to 650 °C": "self-limited growth"}, "°C": [100, 150, 200, 250, 300, 350, 400], "Rh in a cycle": [0.034, 0.15, 0, 0.023, 3.0, 3.1, 2.9], "Rh from the precursor alone, with no sink for its carbon": [0, 0.008, 0, 0, 0, 0.011, 0], "Rh from the precursor alone, if its residues can form solids, and its carbon graphite, with no barrier": [0.011, 0, 0, 0, 7.2, 6.4, 8.7], "still_changing_in_the_last_cycle": "75 and 150 to 175 °C", "earlier_cycles_that_did_grow_where_the_last_doesn't,_if_ten_or_more": {"75 °C": 18, "150 °C": 96, "175 °C": 23, "200 °C": 10}, "C left in broken ligands by its first dose": [5.0, 14, 14, 14, 14, 14, 12], "at_250_°C_where_the_cycles_give_no_growth": {"left_on_each_nm2": {"CHCHC*": 5.5, "N*": 1.9}, "most_limiting_step": "CHC* → CH* + C*, in the dose and purge of N2H4. Its barrier on the bare face is 1.49 eV. Made ten times faster both ways, it raises the growth a few cycles later from 0.023 to 0.096, the most of 37 tried that pile up no residue. Over the last 20 of 200 more cycles the mean growth is 0.24 with that haste, and 0.023 without."}}, "rev-vdW-DF2, if every adsorbate crowds every other": {"50 °C": "no growth of Rh", "75 to 375 °C": "no growth of Rh, with solid C favoured", "400 °C": "self-limited growth, with solid C favoured", "425 to 450 °C": "self-limited growth", "475 to 525 °C": "growth; the deposit rises steeply with a longer dose of RhCp(CO)2, to several layers", "550 to 650 °C": "self-limited growth"}}, "one_simulated_cycle": {"about": "Cycle 3 of rev-vdW-DF2's simulation at 375 °C, on each nm². Only the largest amounts are given.", "doses": [{"dose": "RhCp(CO)2", "gases_given_off_less_taken_up": {"CO(g)": 6.0, "H2(g)": 3.4, "RhCp(CO)2(g)": -3.0, "HCN(g)": 0.32, "C2H2(g)": 0.28, "N2(g)": 0.19}, "left_after_its_purge": {"CHCHC*": 2.6, "C2*": 2.5, "CCHCHCHC*": 0.68, "C*": 0.67, "N*": 0.18}}, {"dose": "N2H4", "gases_given_off_less_taken_up": {"H2(g)": 36000000, "N2H4(g)": -18000000, "N2(g)": 18000000, "NH3(g)": 510000, "HCN(g)": 12, "CH4(g)": 1.3, "NHNH(g)": 0.49}, "left_after_its_purge": {"C*": 2.4, "N*": 0.56, "CN*": 0.32}}]}, "simulated_window_up_to_400_°C": {"rev-vdW-DF2": "350 to 400 °C", "r²SCAN+rVV10": "350 to 400 °C", "optB88-vdW": "325 to 400 °C", "RPBE": "300 to 400 °C", "agreement": "All have one, and share 350 to 400 °C.", "rev-vdW-DF2, if every adsorbate crowds every other": "none", "what the precursor's own deposition leaves of each window if its carbon can also become graphite with no barrier": {"rev-vdW-DF2": "none", "r²SCAN+rVV10": "350 to 375 °C", "optB88-vdW": "325 °C", "RPBE": "none"}, "caveat": "Within rev-vdW-DF2's window, a long dose of the precursor by itself favours solid C. It might go on decomposing on that solid, which the model can't show, so a real window may end far lower.", "solids_within_a_cycle": "At 375 °C rev-vdW-DF2 favours solid C after RhCp(CO)2, by 1.15 eV an atom. The model keeps such atoms on top, for another dose to remove, so a real film may be less pure, or that solid.", "self-limited growth, without the window's other conditions": {"rev-vdW-DF2": "300 to 400 °C", "r²SCAN+rVV10": "300 to 400 °C", "optB88-vdW": "275 to 400 °C", "RPBE": "275 to 400 °C"}}}